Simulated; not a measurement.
{"formula": "GeAsSe", "space_group": "Pnna", "property": "vacancy", "of": {"defect": "Ge vacancy", "site": ["Ge", "4c", 0.25, 0, 0.2343], "charge": 0}, "method": {"name": "r²SCAN+rVV10 supercell, relaxed in a fixed cell", "program": "dft", "known_error": "In 25 pure metals the vacancy's energy was 0.3 eV from the measured one on average and up to 1.1 eV off, and five vacancies other than O's in compounds with a gap were 0.2 to 1.1 eV too low; no alloy or metallic compound was checked, and of magnetic compounds only two oxides, whose O vacancies were 0.3 and 0.9 eV too high."}, "notes": ["It is in a supercell of 72 atoms that repeats every 10.2 Å.", "In the compound the chemical potential of Ge is at most its element's, and wherever it is lower, the vacancy costs less by as much.", "Only the neutral defect was calculated, though in a crystal with a gap a charged one may cost less.", "An element's sites are numbered in the order in which the structure lists them.", "The remaining notes are on the crystal's structure and ground state.", "The gap in r²SCAN+rVV10 is typically 20 to 30% too narrow, by our tests."], "values": {"formation_energy_with_its_atom_put_in_its_element_eV": 1.57, "element_as": "Ge (space group Fd-3m)", "change_of_net_moment_muB": 0.0}, "structure": {"cell": {"a": 5.085, "b": 10.188, "c": 11.907}, "sites": [["Ge", "4c", 0.25, 0, 0.2343], ["Ge", "4d", 0.7052, 0.25, 0.25], ["As", "8e", 0.0785, 0.5855, 0.8688], ["Se", "8e", 0.0716, 0.6566, 0.39]], "relaxed_in": "r²SCAN+rVV10", "starting_structure": "a measured one from the Crystallography Open Database"}, "ground_state": {"method": "r²SCAN+rVV10", "program": "dft", "energy_above_hull_meV_per_atom": 0, "magnetic_order": "none"}, "notes_on_the_results": {"notes": ["Of the sites that DFT relaxed, the cheapest is Ge1. With no atom moved, it would take 4.82 eV in a run without spin, and perhaps far less with spin.", "Relaxing moves the nearest atoms: 2 Se by 0.43 Å inwards; 2 As by 0.60 Å inwards. The distances that shorten by 0.4 Å or more, to under 3.6 Å, are 2 As–Se from 4.02 to 2.44 Å, 1 Se–Se from 3.67 to 3.19 Å, 2 As–Ge from 3.75 to 3.22 Å, 1 As–As from 3.77 to 3.25 Å and 4 As–Se from 4.06 to 3.53 Å.", "The crystal's gap in r²SCAN+rVV10 is 1.81 eV, and the vacancy leaves no level deep in it, and no free electrons or holes.", "A learned potential (PET-OMat) gave DFT its first guess. It also pushed the atoms around this vacancy to look for other minima, and the lowest that it reached in that way led DFT to a higher form. Four further starting structures for DFT, on one of the sites, had a new bond between two of the vacancy's anions. Those gave no clearly lower form. Also relaxed: Ge1 from a pushed guess, 0.63 eV higher (its largest move is As's 2.38 Å and its shortest new contact is As–Se at 2.37 Å); Ge1 from a starting structure with bonded anions, 0.95 eV higher (its largest move is Se's 1.47 Å, its shortest new contact is As–Se at 2.49 Å and its highest filled level lies about 0.3 eV above the valence band); Ge1 from the undistorted crystal, 1.04 eV higher (its largest move is Se's 0.93 Å and its shortest new contact is As–Se at 2.52 Å); Ge1 from a starting structure with bonded anions, 2.07 eV higher. A further site was relaxed only with that potential, which puts Ge2 higher, though it can misrank them."]}, "run_times": {"this_property": ["The learned potential PET-OMat, relaxations of a supercell with a vacancy (71 atoms, 2 defect positions): 94 s on 16 vCPUs (AMD EPYC).", "r²SCAN+rVV10 relaxation in a fixed cell, 7 runs (4 k-points): from 48 s (71 atoms, 6 steps) to 2.0 min (71 atoms, 11 steps) on 16 vCPUs (AMD EPYC), summing to 10 min.", "r²SCAN+rVV10 relaxation in a fixed cell, 2 runs (71 atoms, 4 k-points): 2.3 min (7 steps) and 4.6 min (11 steps) on 4 vCPUs (AMD EPYC 9R45).", "r²SCAN+rVV10 relaxation in a fixed cell (71 atoms, 4 k-points, spin-polarised, 6 steps): 6 s on one H100 GPU.", "r²SCAN+rVV10 single point, 12 runs (71 atoms): from 39 s (4 k-points) to 93 s (4 k-points, spin-polarised) on 16 vCPUs, summing to 13 min.", "r²SCAN+rVV10 single point, 8 runs: from 22 s (24 atoms, 12 k-points) to 10 min (71 atoms, 4 k-points, spin-polarised) on 4 vCPUs, summing to 26 min.", "Together these used 8.7 vCPU-hours and 6 s of an H100.", "Its runs, timed or not, include those on the perfect crystal, but not any shared ones behind its element's energy."]}}